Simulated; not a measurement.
{"material": "monolayer GaSe on Ir(111)", "family": "contacts to monolayer semiconductors", "design": {"channel": "GaSe", "contact": "Ir", "face": null}, "system": "monolayer GaSe on Ir(111)", "channel": "GaSe", "contact": "Ir", "contact_structure": "fcc", "contact_face": "(111)", "method": "One unstrained sheet on a slab of the contact, relaxed in r²SCAN+rVV10 by our DFT code, with 0.1 eV of Gaussian smearing, from a structure that the learned potential PET-MAD had chosen and relaxed. The free sheet's HSE06 band edges, with spin–orbit shifts from r²SCAN in VASP, are placed by the electrostatic potential at the sheet's innermost atoms. The values are the cells' weighted mean.", "check_against_measurements": {"summary": "Against published spectra of 18 monolayers on clean conductors (such as those of Bruix et al.), hole barriers were 0.20 eV off (root mean square, and 0.64 at worst), and the change from one channel to another 0.13 eV off, while three monolayer transistors' electron barriers (Xing et al. and Liu et al.) were 0.16 to 0.63 eV under the calculated ones. The change from one contact to another is much less sure: in those spectra it was 0.23 eV off, no better than predicting no change (0.20), and in devices, mostly of thicker flakes that were calculated as one sheet, it was 0.34 eV off against 0.42, a gain that rests on one laboratory's series, with only 5 of 14 large calculated changes measured at half their size or more. One more measured contact gave no result, as its relaxation didn't settle. A later comparison, with one spectrum each of MoSSe, WSSe, PtTe₂, phosphorene, arsenene and PbI₂ (such as that of Sakano et al.), was worse: their hole barriers were 0.38 eV off (0.73 for phosphorene), and a change of channel 0.41 eV, against 0.73 for predicting none. Beyond those, only the dichalcogenides of Mo and W, PtSe₂, InSe and GaSe were compared. The other properties, the metallic compounds and most of the other contacts weren't.", "properties": {"electron barrier": {"bar": "missed, with an error of 0.23 eV in a change of contact in spectra, against 0.20 for predicting no change, though it met the bar in devices and, over all the spectra, for a change of channel", "least_change_taken_as_resolved": "0.45 eV"}, "hole barrier": {"bar": "missed, with an error of 0.23 eV in a change of contact in spectra, against 0.20 for predicting no change, though it met the bar in devices and, over all the spectra, for a change of channel", "least_change_taken_as_resolved": "0.45 eV"}}, "failed": {"a barrier's change between two contacts, against spectra": "an error in a change of 0.23 eV, against a bar of 0.40 and 0.20 for predicting no change, though it beat that against devices"}}, "limits": "This is an ideal, clean and static contact to an undoped sheet, unlike a metal that is evaporated straight onto one. The free sheet's edges are moved rigidly, which leaves out the contact's screening of the gap and the mixing of their states. Barriers read from transistors can be far lower. Only pure Fe, Co and Ni have spin, and no charge density wave is looked for, though a contact's free top layer can relax into one. The sheet can shift one thin slab's work function by up to about 0.3 eV.", "caution": "Some of these results are doubtful; see the notes after them.", "definitions": "The electron barrier is the sheet's conduction edge less the Fermi level, and the hole barrier the Fermi level less its valence edge. The spacing is between the two facing planes of atoms. The work of separation parts the two without letting either relax.", "free_sheet": {"structure": "GaSe type", "lattice_A": [3.75, 3.75], "ionisation_energy_eV": 6.312, "electron_affinity_eV": 3.324}, "values": {"electron_barrier_eV": 0.985, "hole_barrier_eV": 2.003, "work_function_of_slab_underside_eV": 5.594, "vacuum_level_change_on_adding_sheet_eV": -1.284, "rigid_work_of_separation_J_per_m2": 0.911, "spacing_between_outer_planes_A": 2.44}, "cells": [{"contact_thickness": "4 planes", "contact_strains": [0.0153, 0.0153], "area_A2": 85.26, "weight": 0.5, "values": {"electron_barrier_eV": 1.0, "hole_barrier_eV": 1.988, "work_function_of_slab_underside_eV": 5.563, "vacuum_level_change_on_adding_sheet_eV": -1.238, "rigid_work_of_separation_J_per_m2": 0.868, "spacing_between_outer_planes_A": 2.451}, "largest_force_eV_per_A": 0.022, "structure_from_learned_potential": {"cell_A": [[-1.875, 9.743, 0.0], [-7.5, -6.496, 0.0], [0.0, 0.0, 27.968]], "symbols": ["Ga", "Ga", "Se", "Se", "Ga", "Ga", "Se", "Se", "Ga", "Ga", "Se", "Se", "Ga", "Ga", "Se", "Se", "Ga", "Ga", "Se", "Se", "Ga", "Ga", "Se", "Se", "Ga", "Ga", "Se", "Se", "Ir", "Ir", "Ir", "Ir", "Ir", "Ir", "Ir", "Ir", "Ir", "Ir", "Ir", "Ir", "Ir", "Ir", "Ir", "Ir", "Ir", "Ir", "Ir", "Ir", "Ir", "Ir", "Ir", "Ir", "Ir", "Ir", "Ir", "Ir", "Ir", "Ir", "Ir", "Ir", "Ir", "Ir", "Ir", "Ir", "Ir", "Ir", "Ir", "Ir", "Ir", "Ir", "Ir", "Ir", "Ir", "Ir", "Ir", "Ir", "Ir", "Ir", "Ir", "Ir"], "positions_A": [[-9.386, 1.123, 19.741], [-9.377, 1.113, 17.302], [-9.381, 3.26, 20.968], [-9.374, 3.249, 16.083], [-11.23, 4.331, 19.744], [-11.223, 4.316, 17.306], [-11.271, 6.55, 20.782], [-11.171, 6.4, 15.97], [-7.529, 4.324, 19.742], [-7.524, 4.316, 17.303], [-7.512, 6.526, 20.828], [-7.504, 6.405, 15.998], [-9.373, 7.602, 19.619], [-9.361, 7.579, 17.145], [-9.363, 9.751, 20.83], [-9.452, 9.796, 15.994], [-3.757, 4.341, 19.516], [-3.748, 4.332, 16.993], [-3.785, 6.473, 20.783], [-3.708, 6.612, 15.966], [-5.645, 7.592, 19.622], [-5.63, 7.592, 17.148], [-5.646, 9.741, 20.83], [-5.538, 9.785, 15.996], [-7.503, 10.822, 19.619], [-7.506, 10.814, 17.143], [-7.463, 12.993, 20.782], [-7.618, 12.972, 15.968], [0.0, 0.003, 13.594], [-1.173, 2.522, 13.556], [-2.777, 0.239, 13.559], [-4.332, -1.99, 13.457], [-5.908, -4.208, 13.555], [-2.304, 5.001, 13.457], [-3.895, 2.747, 13.458], [-5.483, 0.494, 13.456], [-7.06, -1.745, 13.456], [-3.47, 7.473, 13.555], [-5.051, 5.252, 13.458], [-6.608, 3.006, 13.552], [-8.191, 0.729, 13.556], [-8.077, 2.332, 11.324], [-7.356, -4.913, 11.324], [-1.442, -0.666, 11.324], [-4.904, 6.829, 11.324], [-6.491, 4.58, 11.324], [-1.01, 4.081, 11.324], [-2.596, 1.832, 11.324], [-4.183, -0.416, 11.324], [-5.77, -2.665, 11.324], [-2.164, 6.579, 11.324], [-3.75, 4.33, 11.324], [-5.337, 2.082, 11.324], [-6.924, -0.167, 11.324], [-6.779, 1.416, 9.157], [-7.933, 3.914, 9.157], [-2.019, 8.161, 9.157], [-3.606, 5.913, 9.157], [-5.193, 3.664, 9.157], [-7.212, -3.331, 9.157], [-1.298, 0.916, 9.157], [-2.885, -1.332, 9.157], [-4.471, -3.581, 9.157], [-8.366, -0.833, 9.157], [-2.452, 3.414, 9.157], [-4.039, 1.166, 9.157], [-5.625, -1.083, 9.157], [-5.481, 0.5, 7.0], [-6.635, 2.998, 7.0], [-8.222, 0.75, 7.0], [-2.308, 4.997, 7.0], [-3.894, 2.748, 7.0], [-5.914, -4.247, 7.0], [-7.5, -6.496, 7.0], [-3.462, 7.495, 7.0], [-5.048, 5.246, 7.0], [-7.068, -1.749, 7.0], [-1.154, 2.498, 7.0], [-2.741, 0.25, 7.0], [-4.327, -1.999, 7.0]]}, "structure_after_dft": {"cell_A": [[-1.875, 9.743, 0.0], [-7.5, -6.496, 0.0], [0.0, 0.0, 27.968]], "symbols": ["Ga", "Ga", "Se", "Se", "Ga", "Ga", "Se", "Se", "Ga", "Ga", "Se", "Se", "Ga", "Ga", "Se", "Se", "Ga", "Ga", "Se", "Se", "Ga", "Ga", "Se", "Se", "Ga", "Ga", "Se", "Se", "Ir", "Ir", "Ir", "Ir", "Ir", "Ir", "Ir", "Ir", "Ir", "Ir", "Ir", "Ir", "Ir", "Ir", "Ir", "Ir", "Ir", "Ir", "Ir", "Ir", "Ir", "Ir", "Ir", "Ir", "Ir", "Ir", "Ir", "Ir", "Ir", "Ir", "Ir", "Ir", "Ir", "Ir", "Ir", "Ir", "Ir", "Ir", "Ir", "Ir", "Ir", "Ir", "Ir", "Ir", "Ir", "Ir", "Ir", "Ir", "Ir", "Ir", "Ir", "Ir"], "positions_A": [[-9.382, 1.113, 19.69], [-9.383, 1.113, 17.269], [-9.375, 3.254, 20.893], [-9.374, 3.254, 16.048], [-11.226, 4.33, 19.689], [-11.224, 4.333, 17.268], [-11.256, 6.537, 20.754], [-11.194, 6.427, 15.931], [-7.517, 4.318, 19.688], [-7.514, 4.318, 17.266], [-7.506, 6.521, 20.766], [-7.516, 6.419, 15.958], [-9.373, 7.593, 19.575], [-9.376, 7.581, 17.124], [-9.355, 9.743, 20.766], [-9.439, 9.807, 15.961], [-3.75, 4.336, 19.536], [-3.748, 4.337, 17.048], [-3.778, 6.478, 20.754], [-3.711, 6.588, 15.934], [-5.634, 7.581, 19.576], [-5.62, 7.584, 17.126], [-5.64, 9.735, 20.766], [-5.542, 9.777, 15.961], [-7.493, 10.826, 19.576], [-7.5, 10.837, 17.125], [-7.466, 12.985, 20.754], [-7.591, 12.987, 15.93], [0.0, 0.001, 13.549], [-1.17, 2.522, 13.539], [-2.776, 0.243, 13.546], [-4.33, -1.996, 13.469], [-5.902, -4.212, 13.545], [-2.307, 4.995, 13.473], [-3.896, 2.749, 13.472], [-5.482, 0.496, 13.469], [-7.064, -1.747, 13.468], [-3.474, 7.468, 13.539], [-5.047, 5.248, 13.472], [-6.606, 3.001, 13.539], [-8.197, 0.722, 13.546], [-8.077, 2.332, 11.339], [-7.356, -4.913, 11.339], [-1.442, -0.666, 11.339], [-4.904, 6.829, 11.339], [-6.491, 4.58, 11.339], [-1.01, 4.081, 11.339], [-2.596, 1.832, 11.339], [-4.183, -0.416, 11.339], [-5.77, -2.665, 11.339], [-2.164, 6.579, 11.339], [-3.75, 4.33, 11.339], [-5.337, 2.082, 11.339], [-6.924, -0.167, 11.339], [-6.779, 1.416, 9.176], [-7.933, 3.914, 9.176], [-2.019, 8.161, 9.176], [-3.606, 5.913, 9.176], [-5.193, 3.664, 9.176], [-7.212, -3.331, 9.176], [-1.298, 0.916, 9.176], [-2.885, -1.332, 9.176], [-4.471, -3.581, 9.176], [-8.366, -0.833, 9.176], [-2.452, 3.414, 9.176], [-4.039, 1.166, 9.176], [-5.625, -1.083, 9.176], [-5.481, 0.5, 7.023], [-6.635, 2.998, 7.023], [-8.222, 0.75, 7.023], [-2.308, 4.997, 7.023], [-3.894, 2.748, 7.023], [-5.914, -4.247, 7.023], [-7.5, -6.496, 7.023], [-3.462, 7.495, 7.023], [-5.048, 5.246, 7.023], [-7.068, -1.749, 7.023], [-1.154, 2.498, 7.023], [-2.741, 0.25, 7.023], [-4.327, -1.999, 7.023]]}}, {"contact_thickness": "5 planes", "contact_strains": [0.0153, 0.0153], "area_A2": 85.26, "weight": 0.5, "values": {"electron_barrier_eV": 0.97, "hole_barrier_eV": 2.018, "work_function_of_slab_underside_eV": 5.624, "vacuum_level_change_on_adding_sheet_eV": -1.331, "rigid_work_of_separation_J_per_m2": 0.954, "spacing_between_outer_planes_A": 2.43}, "largest_force_eV_per_A": 0.026, "structure_from_learned_potential": {"cell_A": [[-1.875, 9.743, 0.0], [-7.5, -6.496, 0.0], [0.0, 0.0, 30.177]], "symbols": ["Ga", "Ga", "Se", "Se", "Ga", "Ga", "Se", "Se", "Ga", "Ga", "Se", "Se", "Ga", "Ga", "Se", "Se", "Ga", "Ga", "Se", "Se", "Ga", "Ga", "Se", "Se", "Ga", "Ga", "Se", "Se", "Ir", "Ir", "Ir", "Ir", "Ir", "Ir", "Ir", "Ir", "Ir", "Ir", "Ir", "Ir", "Ir", "Ir", "Ir", "Ir", "Ir", "Ir", "Ir", "Ir", "Ir", "Ir", "Ir", "Ir", "Ir", "Ir", "Ir", "Ir", "Ir", "Ir", "Ir", "Ir", "Ir", "Ir", "Ir", "Ir", "Ir", "Ir", "Ir", "Ir", "Ir", "Ir", "Ir", "Ir", "Ir", "Ir", "Ir", "Ir", "Ir", "Ir", "Ir", "Ir", "Ir", "Ir", "Ir", "Ir", "Ir", "Ir", "Ir", "Ir", "Ir", "Ir", "Ir", "Ir", "Ir"], "positions_A": [[-7.07, -3.874, 21.952], [-7.074, -3.888, 19.514], [-7.064, -1.736, 23.177], [-7.069, -1.751, 18.294], [-8.912, -0.664, 21.954], [-8.916, -0.679, 19.516], [-8.952, 1.554, 22.994], [-8.864, 1.403, 18.176], [-5.21, -0.674, 21.952], [-5.215, -0.689, 19.513], [-5.195, 1.53, 23.038], [-5.197, 1.402, 18.209], [-7.054, 2.606, 21.83], [-7.054, 2.58, 19.355], [-7.045, 4.755, 23.04], [-7.147, 4.798, 18.207], [-1.438, -0.651, 21.732], [-1.441, -0.664, 19.205], [-1.469, 1.48, 22.998], [-1.403, 1.614, 18.171], [-3.329, 2.595, 21.832], [-3.324, 2.592, 19.356], [-3.327, 4.744, 23.039], [-3.23, 4.788, 18.206], [-5.183, 5.827, 21.832], [-5.198, 5.815, 19.355], [-5.144, 7.997, 22.996], [-5.308, 7.97, 18.174], [0.006, 0.003, 15.669], [-1.161, 2.475, 15.766], [-2.742, 0.255, 15.67], [-4.3, -1.991, 15.765], [-5.881, -4.27, 15.77], [-2.344, 4.984, 15.774], [-3.899, 2.756, 15.669], [-5.473, 0.539, 15.769], [-7.066, -1.747, 15.809], [-3.462, 7.492, 15.67], [-5.05, 5.239, 15.669], [-6.625, 3.001, 15.669], [-8.239, 0.771, 15.768], [-8.077, 2.332, 13.554], [-7.356, -4.913, 13.554], [-1.442, -0.666, 13.554], [-4.904, 6.829, 13.554], [-6.491, 4.58, 13.554], [-1.01, 4.081, 13.554], [-2.596, 1.832, 13.554], [-4.183, -0.416, 13.554], [-5.77, -2.665, 13.554], [-2.164, 6.579, 13.554], [-3.75, 4.33, 13.554], [-5.337, 2.082, 13.554], [-6.924, -0.167, 13.554], [-6.779, 1.416, 11.352], [-7.933, 3.914, 11.352], [-2.019, 8.161, 11.352], [-3.606, 5.913, 11.352], [-5.193, 3.664, 11.352], [-7.212, -3.331, 11.352], [-1.298, 0.916, 11.352], [-2.885, -1.332, 11.352], [-4.471, -3.581, 11.352], [-8.366, -0.833, 11.352], [-2.452, 3.414, 11.352], [-4.039, 1.166, 11.352], [-5.625, -1.083, 11.352], [-5.481, 0.5, 9.143], [-6.635, 2.998, 9.143], [-8.222, 0.75, 9.143], [-2.308, 4.997, 9.143], [-3.894, 2.748, 9.143], [-5.914, -4.247, 9.143], [-7.5, -6.496, 9.143], [-3.462, 7.495, 9.143], [-5.048, 5.246, 9.143], [-7.068, -1.749, 9.143], [-1.154, 2.498, 9.143], [-2.741, 0.25, 9.143], [-4.327, -1.999, 9.143], [-4.183, -0.416, 7.0], [-5.337, 2.082, 7.0], [-6.924, -0.167, 7.0], [-1.01, 4.081, 7.0], [-2.596, 1.832, 7.0], [-6.491, 4.58, 7.0], [-8.077, 2.332, 7.0], [-2.164, 6.579, 7.0], [-3.75, 4.33, 7.0], [-5.77, -2.665, 7.0], [-7.356, -4.913, 7.0], [-1.442, -0.666, 7.0], [-4.904, 6.829, 7.0]]}, "structure_after_dft": {"cell_A": [[-1.875, 9.743, 0.0], [-7.5, -6.496, 0.0], [0.0, 0.0, 30.177]], "symbols": ["Ga", "Ga", "Se", "Se", "Ga", "Ga", "Se", "Se", "Ga", "Ga", "Se", "Se", "Ga", "Ga", "Se", "Se", "Ga", "Ga", "Se", "Se", "Ga", "Ga", "Se", "Se", "Ga", "Ga", "Se", "Se", "Ir", "Ir", "Ir", "Ir", "Ir", "Ir", "Ir", "Ir", "Ir", "Ir", "Ir", "Ir", "Ir", "Ir", "Ir", "Ir", "Ir", "Ir", "Ir", "Ir", "Ir", "Ir", "Ir", "Ir", "Ir", "Ir", "Ir", "Ir", "Ir", "Ir", "Ir", "Ir", "Ir", "Ir", "Ir", "Ir", "Ir", "Ir", "Ir", "Ir", "Ir", "Ir", "Ir", "Ir", "Ir", "Ir", "Ir", "Ir", "Ir", "Ir", "Ir", "Ir", "Ir", "Ir", "Ir", "Ir", "Ir", "Ir", "Ir", "Ir", "Ir", "Ir", "Ir", "Ir", "Ir"], "positions_A": [[-7.075, -3.885, 21.884], [-7.078, -3.89, 19.462], [-7.064, -1.743, 23.086], [-7.063, -1.743, 18.253], [-8.914, -0.663, 21.883], [-8.915, -0.655, 19.461], [-8.941, 1.54, 22.958], [-8.893, 1.437, 18.116], [-5.204, -0.681, 21.882], [-5.193, -0.682, 19.458], [-5.192, 1.524, 22.957], [-5.204, 1.422, 18.155], [-7.062, 2.592, 21.768], [-7.073, 2.579, 19.313], [-7.045, 4.744, 22.957], [-7.128, 4.81, 18.157], [-1.439, -0.66, 21.747], [-1.437, -0.66, 19.257], [-1.468, 1.486, 22.959], [-1.401, 1.578, 18.119], [-3.32, 2.586, 21.77], [-3.301, 2.583, 19.316], [-3.33, 4.741, 22.958], [-3.231, 4.78, 18.158], [-5.185, 5.831, 21.768], [-5.189, 5.85, 19.313], [-5.158, 7.984, 22.958], [-5.267, 7.996, 18.112], [0.009, 0.002, 15.685], [-1.166, 2.476, 15.752], [-2.746, 0.257, 15.685], [-4.302, -1.998, 15.751], [-5.886, -4.27, 15.76], [-2.341, 4.984, 15.761], [-3.897, 2.751, 15.679], [-5.476, 0.535, 15.76], [-7.067, -1.748, 15.77], [-3.465, 7.486, 15.685], [-5.049, 5.243, 15.679], [-6.632, 2.999, 15.679], [-8.234, 0.772, 15.751], [-8.077, 2.332, 13.56], [-7.356, -4.913, 13.56], [-1.442, -0.666, 13.56], [-4.904, 6.829, 13.56], [-6.491, 4.58, 13.56], [-1.01, 4.081, 13.56], [-2.596, 1.832, 13.56], [-4.183, -0.416, 13.56], [-5.77, -2.665, 13.56], [-2.164, 6.579, 13.56], [-3.75, 4.33, 13.56], [-5.337, 2.082, 13.56], [-6.924, -0.167, 13.56], [-6.779, 1.416, 11.37], [-7.933, 3.914, 11.37], [-2.019, 8.161, 11.37], [-3.606, 5.913, 11.37], [-5.193, 3.664, 11.37], [-7.212, -3.331, 11.37], [-1.298, 0.916, 11.37], [-2.885, -1.332, 11.37], [-4.471, -3.581, 11.37], [-8.366, -0.833, 11.37], [-2.452, 3.414, 11.37], [-4.039, 1.166, 11.37], [-5.625, -1.083, 11.37], [-5.481, 0.5, 9.176], [-6.635, 2.998, 9.176], [-8.222, 0.75, 9.176], [-2.308, 4.997, 9.176], [-3.894, 2.748, 9.176], [-5.914, -4.247, 9.176], [-7.5, -6.496, 9.176], [-3.462, 7.495, 9.176], [-5.048, 5.246, 9.176], [-7.068, -1.749, 9.176], [-1.154, 2.498, 9.176], [-2.741, 0.25, 9.176], [-4.327, -1.999, 9.176], [-4.183, -0.416, 7.034], [-5.337, 2.082, 7.034], [-6.924, -0.167, 7.034], [-1.01, 4.081, 7.034], [-2.596, 1.832, 7.034], [-6.491, 4.58, 7.034], [-8.077, 2.332, 7.034], [-2.164, 6.579, 7.034], [-3.75, 4.33, 7.034], [-5.77, -2.665, 7.034], [-7.356, -4.913, 7.034], [-1.442, -0.666, 7.034], [-4.904, 6.829, 7.034]]}}], "notes_on_the_results": {"notes": ["some of the sheet's atoms lie about a bond's length from the contact's, so mixed states may lie in its gap"]}, "run_times": ["starting structure from the learned potential PET-MAD, 2 runs (80 to 93 atoms): 50 to 59 s each on 16 vCPUs (AMD EPYC).", "r²SCAN+rVV10 relaxation in our DFT code, 2 runs (80 to 93 atoms): 285 to 383 s each on 16 vCPUs (AMD EPYC).", "r²SCAN+rVV10 single point in our DFT code, 2 runs (80 to 93 atoms): 112 to 152 s each on 60 vCPUs (AMD EPYC).", "r²SCAN+rVV10 single points on the whole and its two parts in our DFT code, 2 runs (80 to 93 atoms): 183 to 349 s each on 16 vCPUs (AMD EPYC, Intel Xeon)."]}